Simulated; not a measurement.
{"formula": "LiBa3Ir2O9", "space_group": "P6_3/mmc", "property": "magnetic ground state among collinear orders", "method": {"name": "r²SCAN", "program": "The DFT code, and the DFT code for spin–orbit coupling, in r²SCAN's locally collinear form", "known_error": "On insulators without a U in our tests, it told rightly whether a magnet has a net moment or is an antiferromagnet in 124 of 135, missed measured ordered moments by 0.4 μB on average, and gave an order to 9 of 22 that really have none. Its competing phases and elements may have used any of our builds. Put on one zero, their energies agreed within 0.13 meV per atom in nine of ten, but about one magnetic run in fifty ended in another state."}, "notes": ["The moments are spins alone, and a site's is that within a sphere whose radius is about 0.4 of its atom's shortest bond. That holds only a third to three quarters of a 4d or 5d ion's spin.", "A label such as O2 counts that element's sites, in the structure's order.", "The values with spin–orbit coupling rest on a further run, with no atom moved and the spins started along c. All the others leave it out.", "With spin–orbit coupling a gap in r²SCAN is usually too narrow, so it needn't be nearer the real one than the gap without.", "The magnetic orders were compared without spin–orbit coupling, which is strong on Ir, and can change which is lowest."], "caution": "Some of these results are doubtful; see the notes after them.", "values": {"magnetic_order": "antiferromagnetic", "kind_of_order_is_decided_in_this_method": false, "net_moment_μB_per_formula_unit": 0.0, "site_moments_μB": {"Ir": [0.79, -0.79], "O2": [0.28, -0.28, 0.23, -0.23]}, "with_spin_orbit": {"sizes_of_spin_moments_μB": {"Ir": 0.75, "O": {"from": 0.01, "to": 0.27}}}, "without_it_on_the_same_k_points": {"sizes_of_spin_moments_μB": {"Ir": 0.8, "O": {"from": 0.0, "to": 0.28}}}, "list_of_orders": [{"order": "the ground state's order (spins opposed in all of the Ir–Ir pairs at 2.74 Å and 2/3 at 5.55 Å)", "energy_meV_per_magnetic_atom": -12.3}, {"order": "spins opposed in none of the Ir–Ir pairs at 2.74 Å and 2/3 at 5.55 Å", "energy_meV_per_magnetic_atom": -10.0}, {"order": "spins opposed in all of the Ir–Ir pairs at 2.74 Å and none at 5.55 Å", "energy_meV_per_magnetic_atom": -7.0}, {"order": "spins opposed in none of the Ir–Ir pairs at 2.74 Å and 1/3 at 5.55 Å", "energy_meV_per_magnetic_atom": -7.0}, {"order": "parallel spins", "energy_meV_per_magnetic_atom": 0}]}, "structure": {"cell": {"a": 5.795, "c": 14.269}, "sites": [["Li", "2a", 0, 0, 0], ["Ba", "2b", 0, 0, 0.25], ["Ba", "4f", "1/3", "2/3", 0.086], ["Ir", "4f", "1/3", "2/3", 0.6533], ["O", "6h", 0.5168, 0.0336, 0.25], ["O", "12k", 0.1735, 0.347, 0.5837]], "relaxed_in": "r²SCAN", "starting_structure": "a measured one from the Crystallography Open Database"}, "ground_state": {"method": "r²SCAN", "program": "The DFT code, and the DFT code for spin–orbit coupling, in r²SCAN's locally collinear form", "energy_above_hull_meV_per_atom": 0}, "notes_on_the_results": {"notes": ["By their coarse meshes of k-points, the list's energies can be several meV off.", "The magnetic order is undecided, since the states that were compared may fill their orbitals differently. The values are for the one that ends lowest. Spins are opposed in all of the Ir–Ir pairs at 2.76 Å. The spins form alternating (102) layers, 1.1 to 1.5 Å apart.", "This is the lowest state found from 14 collinear starts. The list's distances and energies, per Ir, are from rougher runs with fewer k-points, on the structure relaxed from parallel spins. With the two compared states relaxed and with the full k-points, this state lies 37 meV per Ir below parallel spins. The list leaves out further states, from −3.9 up.", "This order drops a symmetry axis through the Ir ions, whose partly filled d level can then take a filling of its orbitals that parallel spins may have missed. So its difference from parallel spins may not be a coupling of the spins, and the order is in doubt.", "In its magnetic order, a distortion strains the crystal by up to 0.5% and shifts atoms by up to 0.07 Å, which is averaged out in the structure that is given. Before that averaging, Ir has 6 O at 1.86 to 2.05 Å.", "Without a U, the gap in r²SCAN of a compound with moments on an open d shell can be several times too narrow.", "The two runs' gaps are none with the coupling and 0.10 eV without it, where one under 0.05 eV counts as none.", "With spin–orbit coupling, Ir's spin density can point many ways within each atom, and r²SCAN has no unique form for that. The run with it takes the locally collinear form, which follows the spin's direction at each point. The gap and Ir's spin can depend strongly on that choice, and on the code. The projected form, which is the DFT code's default and takes only the spin along one axis, tends to give narrower gaps, and the multicollinear form wider ones. None is known to be the most accurate.", "The integral of the spin density's size, whatever its direction, is 4.18 μB per formula unit with the coupling and 4.38 without it."]}}